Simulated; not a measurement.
{"material": "Pd(001) on LiCl(001) (rock salt structure)", "family": "metal films on oxides and halides", "design": {"metal": "Pd(001)", "substrate": "LiCl(001)"}, "interface": "Pd(001) on LiCl(001) (rock salt structure)", "metal_structure": "fcc", "model": "A clean film on a clean face, at 0 K. It is strained to a common cell with at least six of its atoms to a layer, and never to a smaller one or a multiple of that, even where the two lattices match, so it usually meets the face at many different sites. The work of adhesion is the work to part them, or twice the metal's surface energy if that is less. The contact angle follows from it by the Young–Dupré equation.", "method": "r²SCAN+rVV10 with PAW at 450 eV, in the DFT code. The learned potential PET-MAD searched for the face's reconstruction and the film's placing, and DFT relaxed the lowest that it found, with the ceramic's lower half held and the film's outer layers rigid. There is no dipole correction. Each material's crystal and surface energy, and an insulator's band edges, were calculated once beforehand, and aren't among this design's timed runs.", "check_against_measurements": {"summary": "The work of adhesion was compared with published wetting, mostly read at second hand (Harding 1970, Ogino 1973, Li 1992, Gladkikh 2015, and others). Nearly all is of liquid drops, whose works were divided by 0.78, the median ratio of the liquids' measured tensions to the calculated surface energies. On 46 pairs, changes were 0.73 J/m² off, against 0.84 for predicting none, but changes of substrate alone were no better than predicting none, and Fe, Co and Ni on silica came out about 1 J/m² too low. So the least change is supported only for a change of metal. A single contact angle, fitted to all pairs, does better, at 0.60. Pairs that reacted in the laboratory were left out, though some are allowed here, such as Ti on MgO. The angle was not scored, and the height and the barrier are unchecked. Three pairs that were found later, on Y₂O₃ and BaTiO₃, were missed by 0.4 to 0.6 J/m², and leave those figures nearly as they are. Only 16 of the listed crystals were compared, so the rest are unchecked, as are films of Sb, Bi and compounds.", "properties": {"work of adhesion": {"bar": "missed, with an error in a change of 0.73 J/m² where at most 0.45 was allowed, and 73% of signs right where 80% were needed", "least_change_taken_as_resolved": "0.8 J/m²"}}, "failed": {"a work of adhesion's change between two substrates": "an error in a change of 0.68 J/m², against a bar of 0.45 and 0.60 for predicting no change"}}, "known_limit": "The work to part is the strained film's, while the metal's surface energy is the unstrained one. The contact angle, the cap on the work of adhesion and any interface energy therefore mix the two, and may be biased where the strain changes the film's area by over 5%, as it does in this cell. The size of that bias wasn't calculated.", "work_of_adhesion_J_per_m2": 0.65, "work_to_part_J_per_m2": 0.65, "work_to_part_before_sides_relax_J_per_m2": 0.71, "work_to_part_by_PET_MAD_J_per_m2": 0.36, "given_back_as_sides_relax_J_per_m2": {"film": 0.02, "ceramic": 0.04}, "contact_angle_degrees": 134, "metal_surface_energy_J_per_m2": 2.1, "ceramic_surface_energy_mean_of_both_faces_J_per_m2": 0.29, "first_layer_above_highest_ceramic_atom_angstrom": 2.59, "first_layer_to_nearest_ceramic_atom": {"Pd–Cl": {"least_angstrom": 2.62, "mean_angstrom": 3.03, "film_atoms": 9, "film_atoms_near_the_least": 4, "near_means_within_angstrom": 0.35}, "Pd–Li": {"least_angstrom": 2.76, "mean_angstrom": 2.96, "film_atoms": 9, "film_atoms_near_the_least": 9, "near_means_within_angstrom": 0.35}}, "in_the_top_angstrom_of_a_cell_of_the_bare_face": "1 Cl and 1 Li", "area_angstrom2": 64.5, "film_principal_strains": [-0.0271, -0.0271], "angle_as_laid_between_film_shortest_in_plane_bond_and_face_shortest_repeat_degrees": 26.6, "k_mesh": [3, 3, 1], "electron_barrier_with_HSE06_edges_eV": 4.15, "ceramic_HSE06_gap_on_its_mesh_eV": 7.91, "barrier_range_over_the_middle_atoms_eV": 0.15, "barrier_definition": "The bulk's HSE06 conduction edge, lined up on the electrostatic potential at the slab's middle atoms, less the slab's r²SCAN+rVV10 Fermi level. The range is the span of those atoms' line-ups. That span is between single sites of a thin, relaxed slab, and isn't the mean's error. In 173 test designs the innermost atoms alone moved the mean by at most about 0.25 eV.", "bulk_HSE06_and_r2SCAN_edges_seconds_on_16_CPUs": 10, "crystals": ["LiCl is indexed in Fm-3m, with a = 5.080 Å, as DFT relaxed it. It started from the Crystallography Open Database's entry 1010326, which PET-MAD relaxed first."], "structure_relaxed_by_PET_MAD": {"cell_angstrom": [[3.592, 7.184, 0.0], [-7.184, 3.592, 0.0], [0.0, 0.0, 27.448]], "elements": ["Cl", "Cl", "Cl", "Cl", "Cl", "Li", "Li", "Li", "Li", "Li", "Cl", "Cl", "Cl", "Cl", "Cl", "Li", "Li", "Li", "Li", "Li", "Cl", "Cl", "Cl", "Cl", "Cl", "Li", "Li", "Li", "Li", "Li", "Cl", "Cl", "Cl", "Cl", "Cl", "Li", "Li", "Li", "Li", "Li", "Pd", "Pd", "Pd", "Pd", "Pd", "Pd", "Pd", "Pd", "Pd", "Pd", "Pd", "Pd", "Pd", "Pd", "Pd", "Pd", "Pd", "Pd", "Pd", "Pd", "Pd", "Pd", "Pd", "Pd", "Pd", "Pd", "Pd", "Pd", "Pd", "Pd", "Pd", "Pd", "Pd", "Pd", "Pd", "Pd"], "positions_angstrom": [[-1.797, 5.385, 5.5], [-1.797, 8.977, 5.5], [-5.389, 5.385, 5.5], [1.795, 5.385, 5.5], [-1.797, 1.793, 5.5], [-3.594, 3.589, 5.667], [-3.594, 7.181, 5.667], [3.59, 7.181, 5.667], [-0.002, 3.589, 5.667], [-0.002, 7.181, 5.667], [-3.592, 3.592, 8.105], [-3.592, 7.184, 8.105], [0.0, 0.0, 8.105], [-0.0, 3.592, 8.105], [-0.0, 7.184, 8.105], [-1.796, 5.388, 8.105], [-1.796, 8.98, 8.105], [-5.388, 5.388, 8.105], [1.796, 5.388, 8.105], [-1.796, 1.796, 8.105], [-1.788, 5.384, 10.713], [-1.791, 8.966, 10.722], [-5.371, 5.386, 10.725], [1.792, 5.386, 10.722], [-1.791, 1.805, 10.723], [-3.59, 3.582, 10.614], [-3.6, 7.183, 10.612], [0.004, 0.004, 10.638], [0.017, 3.589, 10.612], [0.005, 7.198, 10.61], [-3.546, 3.565, 13.338], [-3.589, 7.144, 13.332], [3.6, 7.181, 13.234], [0.036, 3.621, 13.338], [-0.02, 7.191, 13.328], [-1.792, 5.384, 13.163], [-1.784, 9.001, 13.245], [-5.408, 5.383, 13.268], [1.832, 5.391, 13.239], [-1.781, 1.759, 13.255], [-5.274, 16.112, 15.989], [-2.883, 14.923, 15.851], [-7.678, 17.27, 15.853], [-6.446, 13.714, 15.859], [-4.056, 12.504, 15.947], [-8.872, 14.871, 15.948], [-4.101, 18.513, 15.849], [-1.692, 17.322, 15.952], [-6.508, 19.689, 15.954], [-5.887, 17.902, 17.964], [-3.48, 16.709, 17.964], [-1.115, 15.49, 17.952], [-7.081, 15.497, 17.962], [-4.674, 14.299, 17.961], [-2.27, 13.112, 17.951], [-8.265, 13.086, 17.953], [-5.886, 11.93, 17.953], [-3.484, 10.71, 17.976], [-5.282, 16.099, 20.002], [-2.887, 14.902, 20.002], [-7.676, 17.297, 20.002], [-6.479, 13.705, 20.002], [-4.084, 12.507, 20.002], [-8.874, 14.902, 20.002], [-4.084, 18.494, 20.002], [-1.69, 17.297, 20.002], [-6.479, 19.691, 20.002], [-5.88, 17.895, 21.948], [-3.486, 16.698, 21.948], [-1.091, 15.501, 21.948], [-7.078, 15.501, 21.948], [-4.683, 14.303, 21.948], [-2.288, 13.106, 21.948], [-8.275, 13.106, 21.948], [-5.88, 11.909, 21.948], [-3.486, 10.711, 21.948]]}, "structure_relaxed_by_DFT": {"cell_angstrom": [[3.592, 7.184, 0.0], [-7.184, 3.592, 0.0], [0.0, 0.0, 27.448]], "elements": ["Cl", "Cl", "Cl", "Cl", "Cl", "Li", "Li", "Li", "Li", "Li", "Cl", "Cl", "Cl", "Cl", "Cl", "Li", "Li", "Li", "Li", "Li", "Cl", "Cl", "Cl", "Cl", "Cl", "Li", "Li", "Li", "Li", "Li", "Cl", "Cl", "Cl", "Cl", "Cl", "Li", "Li", "Li", "Li", "Li", "Pd", "Pd", "Pd", "Pd", "Pd", "Pd", "Pd", "Pd", "Pd", "Pd", "Pd", "Pd", "Pd", "Pd", "Pd", "Pd", "Pd", "Pd", "Pd", "Pd", "Pd", "Pd", "Pd", "Pd", "Pd", "Pd", "Pd", "Pd", "Pd", "Pd", "Pd", "Pd", "Pd", "Pd", "Pd", "Pd"], "positions_angstrom": [[-1.797, 5.385, 5.5], [-1.797, 8.977, 5.5], [-5.389, 5.385, 5.5], [1.795, 5.385, 5.5], [-1.797, 1.793, 5.5], [-3.594, 3.589, 5.667], [-3.594, 7.181, 5.667], [3.59, 7.181, 5.667], [-0.002, 3.589, 5.667], [-0.002, 7.181, 5.667], [-3.592, 3.592, 8.105], [-3.592, 7.184, 8.105], [0.0, 0.0, 8.105], [0.0, 3.592, 8.105], [0.0, 7.184, 8.105], [-1.796, 5.388, 8.105], [-1.796, 8.98, 8.105], [-5.388, 5.388, 8.105], [1.796, 5.388, 8.105], [-1.796, 1.796, 8.105], [-1.789, 5.385, 10.682], [-1.792, 8.965, 10.679], [-5.372, 5.385, 10.678], [1.791, 5.385, 10.678], [-1.791, 1.803, 10.676], [-3.586, 3.577, 10.675], [-3.597, 7.176, 10.667], [0.006, -0.002, 10.682], [0.018, 3.588, 10.668], [0.003, 7.193, 10.662], [-3.553, 3.562, 13.271], [-3.601, 7.148, 13.277], [3.596, 7.179, 13.17], [0.036, 3.615, 13.275], [-0.019, 7.198, 13.276], [-1.795, 5.382, 13.199], [-1.78, 9.01, 13.268], [-5.414, 5.382, 13.277], [1.838, 5.38, 13.258], [-1.782, 1.756, 13.267], [-5.283, 16.119, 15.958], [-2.895, 14.932, 15.799], [-7.692, 17.256, 15.797], [-6.44, 13.723, 15.807], [-4.057, 12.499, 15.909], [-8.886, 14.858, 15.911], [-4.116, 18.519, 15.79], [-1.697, 17.326, 15.917], [-6.526, 19.687, 15.92], [-5.898, 17.903, 17.89], [-3.487, 16.717, 17.89], [-1.126, 15.486, 17.881], [-7.088, 15.494, 17.888], [-4.676, 14.303, 17.888], [-2.274, 13.113, 17.88], [-8.267, 13.083, 17.882], [-5.894, 11.935, 17.88], [-3.49, 10.708, 17.913], [-5.287, 16.101, 19.91], [-2.892, 14.903, 19.91], [-7.682, 17.298, 19.91], [-6.484, 13.706, 19.91], [-4.09, 12.509, 19.91], [-8.879, 14.903, 19.91], [-4.09, 18.495, 19.91], [-1.695, 17.298, 19.91], [-6.484, 19.692, 19.91], [-5.886, 17.896, 21.856], [-3.491, 16.699, 21.856], [-1.096, 15.502, 21.856], [-7.083, 15.502, 21.856], [-4.688, 14.304, 21.856], [-2.294, 13.107, 21.856], [-8.28, 13.107, 21.856], [-5.886, 11.91, 21.856], [-3.491, 10.713, 21.856]]}, "notes_on_the_results": {"warnings": ["The ceramic itself would cleave for less than the work of adhesion, at 0.58 J/m²."]}, "run_times": ["search of a film's placings with PET-MAD (76 atoms): 44 s on 16 vCPUs (AMD EPYC).", "r²SCAN+rVV10 relaxation of a slab, 5 runs (36 to 76 atoms): 32 to 106 s each on 16 vCPUs (AMD EPYC, Intel Xeon).", "r²SCAN+rVV10 levels of a slab (76 atoms): 34 s on 16 vCPUs (Intel Xeon)."]}